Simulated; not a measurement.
{"material": "amorphous SiO₂/largely crystalline HfO₂ with an oxide layer of 75% Gd and 25% Ba", "family": "dipole layers between amorphous silica and largely crystalline hafnia", "design": {"dopant": "Ba", "codopant": "Gd", "share": 75}, "added_cations_1e14_per_cm2": {"Ba": 1.81, "Gd": 5.44}, "method": "Learned potentials made this structure. NEP89 quenched the two films, and PET-MAD relaxed them, and then, with every mass set to 25 u, melted the middle of the stack at 5000 K, held it at 3200 K for 4.5 ps, cooled it to 1400 K in 9 ps and then to 100 K, and relaxed it. r²SCAN in VASP at 420 eV (PAW, Γ point, dipole correction) then relaxed it for up to 12 steps, towards 0.12 eV/Å. Atoms tagged 0 stayed where the potentials put them, and those tagged 2 moved as one body. A threshold shift is the vacuum step of a blank, which is the same stack with a layer of HfO₂, less this stack's. The learned potential is poor for open 4f shells, so it melted Y in place of Gd, and only the DFT relaxation tells the two apart. There Gd is trivalent, with its 4f electrons held in the core, so their levels are left out of the gap. Our DFT code has no PAW file of Eu, Gd or Yb with 4f in the core, so VASP calculated these cells. The undoped ones are our DFT code's.", "check_against_measurements": "This method missed its check: for six elements, differences between mean shifts were 0.32 V off, where 0.25 was allowed and predicting no change gives 0.44. That supports a large change's direction, and not its size. The other quantities are unchecked. No measured shift was compared for Ba. Measured with Gd alone, in other stacks: about −0.35 V from a cap of unknown dose, though +0.11 V without the gate's silicon overlayer (Caraveo-Frescas et al., Applied Physics Letters, 2012).", "limits": "There is no silicon channel, gate metal or fixed charge, and the layer was put at the interface by hand. The potentials have no explicit long-range electrostatics. PET-MAD's energies favour large dipoles more than r²SCAN's do, so it probably exaggerates differences between layers. The slab's free faces can set its gap. The melt's height is fixed by an assumed volume for each oxide, which the added thickness mostly repeats.", "note": "This is one small glass. Its step scatters from glass to glass by 0.6 to 1.2 V, depending on the layer, so only the mean of many is a prediction. A state's shares are of its weight inside VASP's PAW spheres, and another division would give other shares.", "zero_of_the_shifts": "The blank only adds HfO₂ to HfO₂, which should shift nothing, yet its vacuum step lies 0.26 ± 0.05 V from that of the stack with no layer, for an unknown cause. So the zero of these shifts is unsure by about that much, and those from the blank were mostly more negative than the measured ones.", "threshold_shift_of_all_cells_V": {"mean": -0.857, "standard_error": 0.074, "cells": 128, "mean_from_the_stack_with_no_layer": -0.592}, "r2SCAN": {"vacuum_step_hafnia_less_silica_eV": -0.409, "slab_gap_eV": 4.159, "highest_filled_state_shares": {"Si": 0.0, "O": 0.89, "Hf": 0.1, "Ba": 0.0, "Gd": 0.01}, "lowest_empty_state_shares": {"Si": 0.11, "O": 0.36, "Hf": 0.13, "Ba": 0.03, "Gd": 0.37}, "threshold_shift_V": -1.733, "largest_force_left_eV_per_angstrom": 0.194, "dopants": {"Ba": {"effective_coordination_number": 6.21, "oxygen_bond_angstrom": 2.75, "share_of_its_oxygens_on_Si": 0.43, "share_of_its_oxygens_on_Hf": 0.57}, "Gd": {"effective_coordination_number": 5.22, "oxygen_bond_angstrom": 2.295, "share_of_its_oxygens_on_Si": 0.42, "share_of_its_oxygens_on_Hf": 0.58}}, "Si_O_Si_bridges": 42, "oxygens_on_one_Si": 12, "O_O_bonds": 0}, "structure_from_the_learned_potentials": {"cell_angstrom": [10.5, 10.5, 29.0], "elements": "Si Si O O O Si O Si Si O O Si O O Si O O O O O O Si O O Si Si Si Si O O O Si O O O O Si O Si O O O O O Si O O O Si O O Si O Si O O Si O O O Si O Si O O O O O Si O Si O Hf O Hf O O O O O O O O O Hf Hf Hf Hf O O O O O O O Hf Hf Hf O O O O O Hf Hf O O O O Hf O Hf O O O Hf O Hf Hf O Hf O O Hf O O O O Hf Hf Hf O Hf O O O O O Hf O Hf O O O O Ba Gd O Gd O O O Gd O O Gd O Gd O O O Gd Ba", "tags": "1101001110111000010010110100001001100010000000110111110001011111001110111111111111212121212221121122212222212222121221221212122121211121211112221111111111111111111", "positions_angstrom": [[7.125, 4.504, 12.837], [5.731, 7.53, 9.318], [6.332, 1.3, 5.017], [2.44, 4.662, 12.673], [5.314, 8.679, 8.225], [4.929, 1.329, 5.871], [5.36, 0.94, 11.985], [7.747, 2.963, 10.066], [0.31, 8.641, 13.619], [9.841, 3.925, 6.744], [7.276, 3.78, 11.374], [4.87, 0.132, 15.361], [7.94, 3.857, 14.06], [1.359, 10.039, 5.264], [8.41, 9.022, 7.211], [3.289, 8.158, 5.444], [5.456, 6.79, 6.24], [9.142, 2.193, 10.4], [3.045, 9.826, 7.457], [9.927, 9.384, 6.782], [4.487, 6.633, 9.838], [8.284, 3.799, 7.206], [2.612, 0.743, 12.465], [1.136, 8.839, 14.96], [10.483, 0.13, 5.909], [9.421, 6.522, 12.021], [7.74, 1.018, 5.792], [6.879, 6.454, 6.935], [4.402, 2.863, 5.951], [0.426, 1.409, 6.779], [1.025, 3.184, 11.248], [3.821, 6.833, 6.223], [3.861, 0.31, 5.181], [4.203, 2.745, 10.656], [9.467, 9.6, 13.874], [8.003, 7.577, 6.606], [0.567, 2.962, 7.17], [3.082, 6.84, 7.702], [0.245, 2.237, 10.172], [7.867, 2.301, 6.778], [8.279, 9.181, 8.803], [9.19, 0.723, 5.038], [6.716, 6.516, 8.554], [3.444, 5.372, 5.597], [4.472, 10.071, 8.23], [1.948, 3.514, 6.596], [7.85, 1.116, 13.687], [4.44, 0.121, 9.766], [2.856, 9.693, 5.826], [10.296, 1.045, 12.609], [6.593, 1.863, 9.73], [3.415, 5.778, 8.925], [6.51, 8.296, 10.544], [8.832, 0.259, 12.834], [8.104, 3.951, 8.798], [0.556, 2.949, 8.788], [3.469, 4.04, 6.546], [10.171, 7.172, 13.342], [7.447, 10.14, 6.573], [8.008, 5.929, 12.579], [5.17, 1.491, 10.464], [0.898, 0.751, 10.37], [1.526, 4.742, 11.316], [5.521, 4.615, 13.219], [3.98, 4.497, 8.051], [5.157, 0.792, 7.404], [2.248, 5.333, 9.974], [8.338, 10.019, 11.451], [1.146, 0.35, 11.942], [7.414, 4.981, 6.51], [8.092, 8.81, 10.393], [9.083, 7.602, 10.856], [6.131, 3.939, 18.339], [10.173, 4.768, 16.541], [10.211, 0.188, 15.782], [2.714, 5.762, 18.864], [4.446, 2.801, 18.103], [0.077, 10.168, 19.758], [9.498, 7.527, 20.123], [2.425, 3.974, 16.004], [5.636, 5.661, 19.274], [1.246, 1.333, 15.169], [2.474, 9.584, 23.974], [7.688, 7.644, 18.133], [2.472, 2.9, 22.449], [1.613, 5.315, 17.15], [5.972, 8.149, 22.454], [7.564, 1.356, 19.854], [4.222, 6.746, 21.968], [6.042, 2.85, 20.315], [9.474, 9.58, 23.979], [7.722, 9.268, 22.162], [2.472, 1.524, 23.921], [7.595, 2.445, 18.145], [2.472, 2.713, 20.438], [4.224, 0.235, 23.546], [0.883, 6.58, 19.846], [9.528, 3.489, 18.119], [2.473, 6.774, 23.924], [0.723, 9.267, 22.158], [0.725, 6.746, 21.967], [8.085, 10.176, 18.981], [0.722, 4.017, 22.156], [5.972, 2.901, 22.449], [7.724, 0.233, 23.547], [2.47, 4.332, 23.975], [7.721, 6.748, 21.968], [6.518, 4.272, 16.454], [4.221, 1.496, 21.965], [7.723, 5.484, 23.547], [0.725, 1.496, 21.963], [9.473, 2.9, 22.448], [9.216, 1.908, 16.184], [5.974, 4.329, 23.978], [5.96, 7.983, 20.268], [4.222, 5.484, 23.55], [7.724, 1.496, 21.964], [2.314, 8.636, 16.804], [0.723, 5.483, 23.546], [9.473, 6.771, 23.922], [0.961, 1.391, 19.771], [4.223, 4.018, 22.161], [0.314, 4.89, 19.016], [9.473, 8.15, 22.453], [9.472, 2.443, 20.096], [4.226, 9.27, 22.157], [9.473, 1.52, 23.917], [8.084, 4.888, 18.862], [2.474, 8.15, 22.452], [9.676, 8.994, 18.435], [0.724, 0.235, 23.545], [4.039, 8.229, 18.042], [4.119, 7.026, 19.65], [2.745, 0.703, 18.894], [5.972, 9.578, 23.983], [3.638, 7.499, 12.835], [9.473, 4.33, 23.976], [2.42, 7.868, 20.394], [4.179, 1.736, 19.792], [4.682, 1.698, 14.848], [7.52, 6.594, 19.772], [5.974, 1.518, 23.916], [7.723, 4.018, 22.159], [5.97, 6.769, 23.924], [5.074, 9.553, 14.207], [0.111, 3.368, 14.264], [7.126, 2.242, 15.531], [2.527, 6.743, 15.966], [4.041, 2.573, 12.804], [3.503, 10.22, 16.199], [9.06, 9.2, 16.546], [0.876, 10.03, 17.29], [2.608, 1.833, 16.782], [0.064, 5.489, 11.505], [5.706, 0.393, 19.628], [6.162, 9.351, 18.19], [0.754, 2.402, 18.032], [4.176, 9.483, 12.35], [0.799, 7.5, 17.991], [6.122, 0.213, 16.402], [1.012, 9.233, 12.254], [3.666, 5.936, 14.052], [8.2, 6.303, 15.902]]}, "structure_after_r2SCAN": {"cell_angstrom": [10.5, 10.5, 29.0], "elements": "Si Si O O O Si O Si Si O O Si O O Si O O O O O O Si O O Si Si Si Si O O O Si O O O O Si O Si O O O O O Si O O O Si O O Si O Si O O Si O O O Si O Si O O O O O Si O Si O Hf O Hf O O O O O O O O O Hf Hf Hf Hf O O O O O O O Hf Hf Hf O O O O O Hf Hf O O O O Hf O Hf O O O Hf O Hf Hf O Hf O O Hf O O O O Hf Hf Hf O Hf O O O O O Hf O Hf O O O O Ba Gd O Gd O O O Gd O O Gd O Gd O O O Gd Ba", "tags": "1101001110111000010010110100001001100010000000110111110001011111001110111111111111212121212221121122212222212222121221221212122121211121211112221111111111111111111", "positions_angstrom": [[7.142, 4.55, 12.745], [5.728, 7.525, 9.317], [6.332, 1.3, 5.017], [2.423, 4.718, 12.567], [5.314, 8.679, 8.225], [4.929, 1.329, 5.871], [5.413, 1.076, 11.926], [7.763, 2.941, 10.038], [0.359, 8.624, 13.479], [9.841, 3.925, 6.744], [7.301, 3.785, 11.314], [5.04, 0.182, 15.133], [8.04, 3.956, 13.932], [1.359, 10.039, 5.264], [8.41, 9.022, 7.211], [3.289, 8.158, 5.444], [5.456, 6.79, 6.24], [9.151, 2.154, 10.366], [3.045, 9.826, 7.457], [9.927, 9.384, 6.782], [4.482, 6.63, 9.832], [8.284, 3.799, 7.206], [2.7, 0.589, 12.272], [1.229, 8.888, 14.776], [10.483, 0.13, 5.909], [9.414, 6.534, 11.937], [7.74, 1.018, 5.792], [6.879, 6.454, 6.935], [4.402, 2.863, 5.951], [0.426, 1.409, 6.779], [1.044, 3.17, 11.216], [3.821, 6.833, 6.223], [3.861, 0.31, 5.181], [4.14, 2.752, 10.52], [9.531, 9.594, 13.73], [8.003, 7.577, 6.606], [0.567, 2.962, 7.17], [3.082, 6.84, 7.702], [0.256, 2.203, 10.153], [7.867, 2.301, 6.778], [8.279, 9.181, 8.803], [9.19, 0.723, 5.038], [6.716, 6.516, 8.554], [3.444, 5.372, 5.597], [4.472, 10.071, 8.23], [1.948, 3.514, 6.596], [8.032, 1.205, 13.622], [4.476, 0.116, 9.759], [2.856, 9.693, 5.826], [10.402, 1.0, 12.458], [6.595, 1.88, 9.647], [3.411, 5.777, 8.916], [6.494, 8.306, 10.548], [8.915, 0.283, 12.731], [8.104, 3.951, 8.798], [0.556, 2.949, 8.788], [3.469, 4.04, 6.546], [10.18, 7.151, 13.268], [7.447, 10.14, 6.573], [7.972, 5.997, 12.445], [5.175, 1.548, 10.397], [0.945, 0.724, 10.232], [1.495, 4.75, 11.236], [5.555, 4.644, 13.114], [3.98, 4.497, 8.051], [5.157, 0.792, 7.404], [2.196, 5.357, 9.898], [8.306, 10.065, 11.389], [1.218, 0.244, 11.779], [7.414, 4.981, 6.51], [8.084, 8.83, 10.38], [9.104, 7.644, 10.8], [6.301, 4.078, 18.11], [10.343, 4.9, 16.285], [10.386, 0.323, 15.557], [2.882, 5.87, 18.611], [4.649, 2.913, 17.826], [0.274, 10.34, 19.463], [9.689, 7.667, 19.877], [2.615, 4.124, 15.676], [5.831, 5.762, 19.086], [1.407, 1.45, 14.832], [2.678, 9.693, 23.666], [7.908, 7.746, 17.888], [2.676, 3.009, 22.141], [1.77, 5.373, 16.925], [6.176, 8.258, 22.146], [7.745, 1.487, 19.572], [4.426, 6.854, 21.66], [6.23, 2.973, 20.032], [9.678, 9.689, 23.671], [7.926, 9.376, 21.854], [2.676, 1.632, 23.613], [7.742, 2.575, 17.856], [2.685, 2.839, 20.137], [4.428, 0.343, 23.238], [1.068, 6.71, 19.578], [9.711, 3.609, 17.855], [2.677, 6.883, 23.616], [0.927, 9.376, 21.85], [0.929, 6.855, 21.659], [8.266, 10.283, 18.803], [0.926, 4.126, 21.848], [6.176, 3.009, 22.141], [7.928, 0.342, 23.239], [2.674, 4.441, 23.667], [7.925, 6.856, 21.66], [6.589, 4.473, 16.234], [4.425, 1.605, 21.657], [7.927, 5.592, 23.239], [0.929, 1.604, 21.655], [9.677, 3.008, 22.14], [9.442, 2.065, 16.03], [6.178, 4.437, 23.67], [6.155, 8.083, 19.983], [4.426, 5.593, 23.241], [7.928, 1.604, 21.656], [2.461, 8.72, 16.606], [0.927, 5.592, 23.238], [9.677, 6.879, 23.613], [1.174, 1.548, 19.476], [4.427, 4.127, 21.852], [0.474, 5.038, 18.738], [9.677, 8.258, 22.145], [9.661, 2.568, 19.774], [4.43, 9.379, 21.849], [9.677, 1.628, 23.609], [8.257, 5.011, 18.562], [2.678, 8.259, 22.143], [9.858, 9.143, 18.214], [0.928, 0.343, 23.237], [4.211, 8.295, 17.79], [4.304, 7.108, 19.397], [2.939, 0.823, 18.619], [6.176, 9.687, 23.675], [3.657, 7.526, 12.766], [9.677, 4.439, 23.668], [2.616, 7.975, 20.104], [4.378, 1.849, 19.506], [4.717, 1.747, 14.684], [7.713, 6.7, 19.512], [6.178, 1.627, 23.608], [7.927, 4.127, 21.851], [6.174, 6.878, 23.616], [5.384, 9.625, 13.989], [0.179, 3.482, 14.071], [7.265, 2.362, 15.433], [2.64, 6.836, 15.813], [3.906, 2.565, 12.72], [3.666, 10.217, 15.916], [9.184, 9.446, 16.368], [1.078, 10.206, 17.008], [2.822, 1.914, 16.48], [0.02, 5.471, 11.407], [5.9, 0.528, 19.365], [6.346, 9.436, 17.947], [1.0, 2.61, 17.757], [4.392, 9.406, 12.151], [0.945, 7.667, 17.766], [6.257, 0.348, 16.198], [0.985, 9.14, 12.051], [3.754, 5.897, 13.988], [8.319, 6.432, 15.691]]}, "run_times": ["melt and quench of 2 cells with the learned potential PET-MAD, 64 runs (163 atoms): 2,073 to 5,103 s each on 4 vCPUs (AMD EPYC, Intel Xeon).", "r²SCAN relaxation in VASP, 128 runs (163 atoms): 1,079 to 4,768 s each on 16 vCPUs (AMD EPYC, Intel Xeon).", "HSE06 single point in VASP, 4 runs (163 atoms): 1,829 to 2,457 s each on 16 vCPUs (AMD EPYC, Intel Xeon)."]}